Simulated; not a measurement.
{"formula": "BiInSe3", "space_group": "Cmc2_1", "property": "lattice thermal conductivity", "of": {"temperature_K": 300}, "method": {"name": "harmonic phonons by finite displacements in r²SCAN+rVV10", "program": "Our DFT code for the forces and phonopy 4.13 for the interpolation, with our own scripts for the force constants and sums", "known_error": "In our tests of r²SCAN, 11 of 136 crystals with a measured structure had an imaginary mode, and in 7 crystals whose lowest mode was at 20i to 73i cm⁻¹, VASP's lay within 9 cm⁻¹ of it."}, "notes": ["Wavevectors q are in the reciprocal axes of the conventional cell. After ≡ comes the shortest equivalent one.", "The vibrations are calculated without spin–orbit coupling, which can shift them with such heavy atoms.", "The remaining notes are on the crystal's structure and ground state.", "Without spin–orbit coupling, the gap in r²SCAN+rVV10 of a compound of Pb, Bi or Po can be far wider than the real one, as it is in PbTe and Bi₂Te₃.", "With spin–orbit coupling a gap in r²SCAN+rVV10 is usually too narrow, so it needn't be nearer the real one than the gap without."], "caution": "The crystal's structure or ground state is in some doubt; see the notes after the results.", "structure": {"cell": {"a": 3.973, "b": 20.005, "c": 7.055}, "sites": [["Bi", "4a", 0, 0.1527, 0], ["In", "4a", 0, 0.3497, 0.0138], ["Se", "4a", 0, 0.0824, 0.3436], ["Se", "4a", 0, 0.2397, 0.6437], ["Se", "4a", 0, 0.4256, 0.3335]], "relaxed_in": "r²SCAN+rVV10", "starting_structure": "a calculated one from the Alexandria database"}, "values": {"conductivity_W_per_m_K": null}, "ground_state": {"method": "r²SCAN+rVV10", "program": "our DFT code", "energy_above_hull_meV_per_atom": 24, "magnetic_order": "none"}, "notes_on_the_results": {"notes": ["No conductivity was calculated, since the Boltzmann equation needs every phonon to be real.", "There are imaginary modes at 1 of the 6 wavevectors that were calculated. The lowest calculated mode is 10i cm⁻¹ at the zone-boundary point q = (1, 0, 0) ≡ (0, 1, 0). It has 43% of its kinetic energy on Se, 37% on Bi and 20% on In, and moves the atoms mostly along c. So the crystal would probably distort at 0 K, unless zero-point motion prevents it. Heat can make such a structure stable, which harmonic phonons can't show.", "The remaining notes are on the crystal's structure and ground state.", "Another structure of this formula, one built by analogy in space group P2_1/m, lies 22 meV per atom below the crystal."]}, "run_times": {"this_property": ["Our DFT code, r²SCAN+rVV10 single point, 81 runs: from 12 s (10 atoms, 128 k-points) to 43 s (20 atoms, 64 k-points) on 16 vCPUs (AMD EPYC), summing to 38 min.", "Our DFT code, r²SCAN DFPT permittivity and Born charges with their ground state (10 atoms, 60 k-points, 270-point k-mesh for the density and further k-points of its own for the field's response): 86 s on 16 vCPUs (AMD EPYC).", "phonopy, phonon spectrum and thermal properties from given force constants (10 atoms): 3 s on 4 vCPUs (AMD EPYC).", "phonopy, phonon density of states from given force constants (10 atoms): 2 s on 4 vCPUs (AMD EPYC).", "Together these used 11 vCPU-hours."]}}